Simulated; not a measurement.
{"fragment": "AlCl3", "formula": "AlCl3", "covered_by": "CH3O*, 12 in the cell, or 8.6 a nm²", "face": "Al₃Ta(110)", "about": "Part of a network of reactions for the thermal atomic layer deposition of Al3Ta on itself. The slab was cut from the crystal at rev-vdW-DF2's lattice (a = 3.846, c = 8.550 Å), and is 8.1 Å thick, with its lowest 57% of atoms held and Al outermost. In rev-vdW-DF2 it had the lowest surface energy of 23 endings of 9 low-index faces that aren't polar, each in its smallest cell, at chemical potentials midway between those of the film's equilibria with its two neighbouring solids. In rev-vdW-DF2's tests of this slab with Cl, CO and an adatom, a finer k-mesh than the energies' moved an energy of adsorption by up to 0.01 eV (0.7%), a wider cell (where the site was the same) by 0.01 eV (0.6%), and more held layers by 0.04 eV (2.3%), where the percentages are of those energies' mean size.", "method": "Plane-wave PAW DFT in our DFT code. rev-vdW-DF2 made the structures and vibrations, from starts that learned potentials proposed, and r²SCAN+rVV10, optB88-vdW and RPBE are single points on those structures. optB88-vdW is close kin to rev-vdW-DF2, so their agreement shows little. RPBE has no dispersion, so it binds large fragments too weakly, to the slab and to each other. A star marks what is adsorbed. Energies are electronic, with no zero-point energy unless they say so. PET-MAD ran with D3 dispersion. The slab is Al66Ta18, with its lowest 48 atoms held, in a cell of 1.40 nm² by 27.5 Å, with a dipole correction. Its k-mesh is 2×2 shifted for structures and 3×3 for energies, which are extrapolated from a Gaussian smearing of 0.2 eV. Each energy had a search for lower electronic states. rev-vdW-DF2's also tested for a magnet, and the other methods have spin only where it found one. In a bond or a structure the slab's atoms are marked (s) and the layer's (l), and z is from the slab's highest atom under the layer alone. Atoms count as bonded within 1.22 times the sum of their covalent radii plus 0.1 Å, and hollows of different stacking aren't told apart. Wavenumbers are with the slab held still, so by the reduced mass the stretch of a bond to one of its atoms is too low, by up to about half where that atom is much the lighter. The layer is held still too, so the stretch of a heavy atom's bond to one of its light atoms can be several times too low. The layer's copies are spectators, and whatever the equation names is added to them. Every structure has that same count, which stay whole on the slab but are arranged anew, and its energy is taken against the layer alone, as its own search arranged it, which needn't be the lowest way. What is added can squeeze the spectators into the rest of a small cell, which can cost more than on a wide face at this coverage. Only a metal atom that is added, bare or in a complex, may bond to spectators, and not if one of its ligands is their like. Any other bond to one counts as another species, and so as another step. Whether such a layer would form, or last at a process's temperature, isn't tested here.", "the_layer_alone_in_rev-vdW-DF2": {"copies_by_their_bonds": {"O to 2 Al": 12}}, "known_errors": ["Against 9 binding energies of H, O and small molecules on Ru, Rh and Ir, derived from measurements, the mean absolute error was 0.33 eV (29% of the mean size) in rev-vdW-DF2, 0.49 (43%) in r²SCAN+rVV10, 0.33 (29%) in optB88-vdW and 0.29 (25%) in RPBE. In rev-vdW-DF2, all of them were too strong. RPBE's error is mostly that of NH₃ and two alkanes, which it binds too weakly or not at all. In rev-vdW-DF2, 7 differences between them of over 0.2 eV (0.61 on average) were 25% off, and 100% had the right sign. So rev-vdW-DF2 missed our pass mark (0.2 eV and 25%, with differences under 50% off and 85% right in sign). Trends between faces are barely tested. No measured case had a halogen, a precursor or a large ligand, or was on Mo or a compound.", "In all 26 whole reactions that were checked against tabulated enthalpies (of metal halides, carbonyls and RuO₄), all four methods put the way from the gaseous precursor to the film too far uphill, by a mean 1.6 to 1.9 eV a molecule (47% to 57% of the mean size). Their spread doesn't show this error, and how it's shared among the steps is unknown.", "That check is of clean faces. Among spectators only two values were checked, water's binding among O on Ru and CO's barrier to burning among O on Rh (with 0.44 of a layer, against the measured 0.5), and the mean absolute error was 0.18 eV (20% of the mean size) in rev-vdW-DF2, 0.33 (37%) in r²SCAN+rVV10, 0.18 (21%) in optB88-vdW and 0.27 (30%) in RPBE. These are too few for a pass.", "A lower arrangement may exist. A fragment that is no step's reactant has seldom had such a start.", "Of 161 random states and tops on covered faces, a search twice as long from another seed found one lower by over 0.1 eV for 29 (18%), by 1.12 eV at most, and only a higher one for 25. It found one for 1 of the 2 that had none.", "In 14 random cases with no spin in the narrower cells, VASP's r²SCAN+rVV10 gave the saddles' heights over their two ends within 0.008 eV of this program's on average (1.0% of their mean size), and 0.04 eV at worst."], "search": "The learned potential PET-MAD relaxed 56 starts, and then 104 changes to the lowest. The starts brought the free molecule down onto the layer or into a hole in it, or took its poses from the clean face, so a lower form may lie behind a barrier. Some were set aside, as one of the slab's atoms left its site (9 starts); it broke up (3 starts); a spectator rose out of contact with the slab (1 start). Another learned potential relaxed the lowest again. DFT relaxed 6 of the proposed structures.", "reaction": "AlCl3(g) → AlCl3*", "its_energy_eV": {"covered": {"rev-vdW-DF2": -0.52, "r²SCAN+rVV10": -0.6, "optB88-vdW": -0.67, "RPBE": 0.14, "range": "0.81 eV, 168% of their mean size (0.15 eV without RPBE)", "signs": "differ, but only by RPBE's"}, "clean": {"rev-vdW-DF2": -2.32, "r²SCAN+rVV10": -2.44, "optB88-vdW": -2.3, "RPBE": -1.45}}, "rise_from_the_clean_face_eV": {"rev-vdW-DF2": 1.79, "r²SCAN+rVV10": 1.84, "optB88-vdW": 1.63, "RPBE": 1.6, "range": "0.24 eV, 14% of their mean size (0.21 eV without RPBE)", "signs": "agree"}, "in_rev-vdW-DF2": {"bonded": "it lies clear of the slab", "bonded_on_the_clean_face": "Al to 4 Al and 1 Ta; Cl to 1 Al (×2)", "bonds_to_the_slab_Å": "none, and the nearest contact is 5.26 Å", "own_bonds_Å": {"Al1–Cl2": 2.1, "Al1–Cl3": 2.1, "Al1–Cl4": 2.1}, "bader_charge_e": -0.02, "bader_charges_e": {"Al1": 2.35, "Cl2": -0.79, "Cl3": -0.79, "Cl4": -0.79}, "work_function_eV": {"the_layer_alone": 2.31, "with_it": 2.9}, "wavenumbers_cm-1": "20 27 30 64 73 80 138 143 184 358 565 570", "to_the_nearest_spectators_Å": ["Al1–H(l) 2.10", "Cl4–H(l) 2.93", "Cl2–H(l) 2.97"], "structure_Å": "Al1 0.00 0.00 5.08; Cl2 -1.71 1.16 5.44; Cl3 -0.12 -2.07 5.41; Cl4 1.86 0.96 5.20; H(l) 0.48 -0.27 3.05; H(l) 3.77 0.56 3.02; H(l) -3.24 0.69 2.93"}, "notes": ["AlCl3* is bound differently on the clean face (Al to 4 Al and 1 Ta; Cl to 1 Al (×2)), so the two faces' values are of unlike states."], "doubts": ["Some of these results are doubtful; see the notes after them."], "notes_on_the_results": {"doubts": ["AlCl3*, with the layer, moves an atom of the slab by about 1.19 Å, so it doesn't simply lie on the face as that was cut.", "On PET-MAD 9 of 56 starts of AlCl3* broke up, so it may split where it reaches the slab, as most of those starts put it in a ready hole in the layer. Its state is only the lowest that stayed whole."]}, "run_times": ["a search for a fragment's layers with the learned potential PET-MAD (194 atoms): 5,577 s on 16 vCPUs (Intel Xeon).", "anneals by molecular dynamics, and relaxations with a learned potential, and not DFT (144 atoms): 123 s on one shared H100.", "relaxations with a learned potential, and not DFT, 2 runs (144 to 148 atoms): 2 to 3 s each on one shared H100.", "rev-vdW-DF2 relaxation of a slab in our DFT code, 11 runs (144 to 148 atoms): 118 to 1,154 s each on 16 vCPUs (AMD EPYC, Intel Xeon).", "rev-vdW-DF2 single point on a slab in our DFT code, with a search for lower electronic states, 7 runs (144 to 148 atoms): 54 to 775 s each on 16 vCPUs (AMD EPYC, Intel Xeon).", "a search for a fragment's poses with the learned potential PET-MAD (88 atoms): 585 s on 16 vCPUs (Intel Xeon).", "a search for a fragment's poses among spectators with the learned potential PET-MAD (148 atoms): 2,253 s on 16 vCPUs (AMD EPYC).", "r²SCAN+rVV10 single point on a slab in our DFT code, with a search for lower electronic states, 4 runs (144 to 148 atoms): 176 to 189 s each on 16 vCPUs (AMD EPYC).", "optB88-vdW single point on a slab in our DFT code, with a search for lower electronic states, 4 runs (144 to 148 atoms): 81 to 121 s each on 16 vCPUs (AMD EPYC, Intel Xeon).", "RPBE single point on a slab in our DFT code, with a search for lower electronic states, 4 runs (144 to 148 atoms): 49 to 83 s each on 16 vCPUs (AMD EPYC, Intel Xeon).", "rev-vdW-DF2 force constants of an adsorbate by finite differences in our DFT code (148 atoms): 430 s on 16 vCPUs (AMD EPYC).", "rev-vdW-DF2 relaxation with a molecule's height held in our DFT code, with the learned potential PET-MAD choosing the steps (148 atoms): 205 s on 16 vCPUs (AMD EPYC)."]}